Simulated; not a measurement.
{"formula": "TlHgGaCl4", "space_group": "C2/m", "property": "relaxed structure and formation energy", "method": {"name": "r²SCAN+rVV10", "program": "our DFT code"}, "notes": ["A learned potential took the relaxation's first steps, and DFT finished it. No distortion of lower symmetry was looked for, except any that an order of spins or orbitals brings, so the crystal may be unstable against one.", "The values with spin–orbit coupling rest on a further run, with no atom moved. All the others leave it out. In our tests on six compounds, our DFT code and VASP differed by 0.01 eV per atom on average in the coupling's effect on the formation energy.", "The hull is built from a list of measured and predicted phases of these elements, in the same method. Most of those were relaxed by a learned potential and then loosely by DFT, which in a few left the potential's cell as it was.", "Without spin–orbit coupling, which lowers free atoms of Tl, Pb, Bi and Po, the cohesive energy is too high.", "A label such as Cl1 counts that element's sites, in the structure's order.", "Our list of phases has no other structure of this formula, so none was compared.", "Without spin–orbit coupling, the gap in r²SCAN+rVV10 of a halide of Tl or Pb is typically about 10% too narrow.", "With spin–orbit coupling a gap in r²SCAN+rVV10 is usually too narrow, so it needn't be nearer the real one than the gap without."], "structure": {"cell": {"a": 13.9, "b": 9.12, "c": 8.241, "beta": 115.05}, "sites": [["Tl", "4i", 0.2087, 0, 0.2911], ["Hg", "4i", 0.4425, 0, 0.6438], ["Ga", "4i", 0.178, 0, 0.7692], ["Cl", "4i", 0.0492, 0, 0.8535], ["Cl", "4i", 0.3269, 0, 0.0096], ["Cl", "8j", 0.1635, 0.1909, 0.5998]], "relaxed_in": "r²SCAN+rVV10", "before_relaxation": {"source": "a calculated one from the Alexandria database", "space_group": "C2/m", "cell": {"a": 14.891, "b": 9.575, "c": 8.374, "beta": 114.68}, "sites": [["Tl", "4i", 0.2034, 0, 0.2943], ["Hg", "4i", 0.4373, 0, 0.6347], ["Ga", "4i", 0.1837, 0, 0.7841], ["Cl", "4i", 0.0581, 0, 0.8582], ["Cl", "4i", 0.3198, 0, 0.0282], ["Cl", "8j", 0.1771, 0.1841, 0.6197]]}}, "values": {"formation_energy_eV_per_atom": -1.118, "energy_above_hull_meV_per_atom": 87, "cohesive_energy_eV_per_atom": 2.74, "band_gap_eV": 3.26, "gap_is_direct": false, "least_direct_gap_eV": 3.27, "density_g_per_cm3": 4.33, "volume_Å3_per_atom": 33.8, "magnetic_order": "none", "formation_energy_with_spin_orbit_eV_per_atom": -1.079, "band_gap_with_spin_orbit_eV": 3.1, "least_direct_gap_with_spin_orbit_eV": 3.12, "dimensions_of_bonding": 3, "is_polar": false, "nearest_neighbours_Å": {"Ga–Cl": 2.18, "Tl–Cl": 3.25, "Hg–Cl": 3.27}, "neighbours": {"Tl": "7 Cl at 3.25 to 3.36 Å and 1 Hg at 3.32 Å", "Hg": "3 Cl (1 at 3.27 and 2 at 3.41 Å), 1 Tl at 3.32 Å and 1 Hg at 3.38 Å [HgCl₃, with angles of 111 and 122°; 1 more Cl at 3.97 Å]", "Ga": "4 Cl (2 at 2.18 and 2 at 2.19 Å) [GaCl₄ tetrahedron, angles 106 to 112°]", "Cl1": "1 Ga at 2.18 Å and 2 Tl at 3.26 and 3.34 Å", "Cl2": "1 Ga at 2.18 Å, 1 Hg at 3.27 Å and 1 Tl at 3.36 Å", "Cl3": "1 Ga at 2.19 Å, 2 Tl at 3.25 and 3.35 Å and 1 Hg at 3.41 Å"}, "lowest_mixture_of_other_formulas": [{"formula": "TlGaCl4", "space_group": "Pnma", "share_of_atoms": 0.857, "formation_energy_eV_per_atom": -1.405, "structure_is_from": "the Materials Project"}, {"formula": "Hg", "share_of_atoms": 0.143}], "energy_above_that_mixture_meV_per_atom": 87}, "notes_on_the_results": {"notes": ["Through its 7 Cl, Tl shares edges with 3 Tl, 1 Hg and 2 Ga, and corners with 3 Hg and 3 Ga. Through its 3 Cl, Hg shares an edge with 1 Tl, and corners with 3 Tl and 3 Ga. Through its 4 Cl, Ga shares edges with 2 Tl, and corners with 3 Tl and 3 Hg.", "The formation energy is relative to hcp Tl, solid Hg, α-Ga and Cl₂ molecules.", "No moments survive from a start with parallel spins.", "The band gap is indirect, from a point near k = (0, 0.7, 0) to a point near k = (0.79, 0, 0.21). At their nearest, the two edges' k-points lie 0.26 Å⁻¹ apart. The least direct gap lies at the zone-boundary point k = (1, 0, 0). Here k is in the reciprocal axes of the conventional cell."], "on_the_method": {"known_error": "On compounds with a large volume per atom in our tests, it missed measured formation enthalpies by 0.06 eV per atom and volumes by 1.7% on average. Its competing phases and elements may have used any of our builds. Put on one zero, their energies agreed within 0.13 meV per atom in nine of ten, but about one magnetic run in fifty ended in another state."}}, "run_times": {"relaxation_and_ground_state": ["The learned potential PET-MAD, first guess at the structure, which DFT may not use (14 atoms): 13 s on 4 vCPUs (AMD EPYC).", "Our DFT code, r²SCAN+rVV10 single point (14 atoms, 24 k-points, spin-polarised): 8 s on 16 vCPUs (Intel Xeon).", "Our DFT code, r²SCAN+rVV10 single point (14 atoms, 18 k-points): 16 s on 4 vCPUs (Intel Xeon).", "Our DFT code, r²SCAN+rVV10 relaxation, 2 runs (14 atoms): 20 s (80 k-points, 2 steps) and 23 s (24 k-points, 9 steps) on 16 vCPUs (Intel Xeon).", "Our DFT code, r²SCAN+rVV10 single point with band energies, 3 runs (14 atoms, 24 k-points): from 7 s (bands at 15 k-points) to 18 s (bands at 27 k-points) on 16 vCPUs (Intel Xeon), summing to 35 s.", "Our DFT code, r²SCAN+rVV10+SOC single point with band energies, 2 runs (14 atoms, 18 k-points): 24 s (with a search for the band edges over many further k-points) and 39 s (bands at 13 k-points) on 16 vCPUs (Intel Xeon).", "Together these used 42 vCPU-minutes."]}}